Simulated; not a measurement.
{"formula": "Ca3C3Br2", "space_group": "Cmcm", "property": "Bader charges", "method": {"name": "r²SCAN, with Bader's analysis of the density", "program": "our DFT code", "known_error": "In our tests on over 100 crystals, our DFT code's and VASP's mean charges of an element differed by 0.01 e in the median, and by about 0.3 e at most, in perchlorates, where our DFT code's match a calculation with all the electrons."}, "notes": ["Sites are numbered by element in the order of the structure's list, and are given only where an element's atoms differ by 0.05 e or more.", "A Bader charge is not an oxidation state: in a salt it's usually smaller, and in an alloy it also counts how the atoms share the space.", "Our own script averages the atoms' charges, and gives any maximum of the density on a bond between two like atoms of a non-metal or metalloid to those atoms.", "The remaining notes are on the crystal's structure and ground state.", "The gap in r²SCAN is typically 20 to 30% too narrow, by our tests."], "structure": {"cell": {"a": 3.912, "b": 13.906, "c": 11.723}, "sites": [["Ca", "4c", 0, 0.1268, 0.25], ["Ca", "8f", 0, 0.3387, 0.0594], ["C", "4c", 0, 0.7424, 0.25], ["C", "8f", 0, 0.2665, 0.637], ["Br", "4a", 0, 0, 0], ["Br", "4c", 0, 0.4698, 0.25]], "relaxed_in": "r²SCAN", "starting_structure": "a calculated one, made by putting other elements into a structure from the Materials Project or the Crystallography Open Database and relaxing it with the learned potential PET-OMat"}, "values": {"mean_charges_e": {"Ca": 1.5, "C": -0.96, "Br": -0.82}, "charges_of_unlike_sites_e": {"C1": -1.06, "C2": -0.91}, "mean_basin_volumes_Å3": {"Ca": 13.6, "C": 17.4, "Br": 33.1}}, "ground_state": {"method": "r²SCAN", "program": "our DFT code", "energy_above_hull_meV_per_atom": 0, "magnetic_order": "none"}, "run_times": {"this_property": ["Our DFT code, r²SCAN single point with Bader charges (16 atoms, 144 k-points): 24 s on 4 vCPUs (Intel Xeon)."]}}